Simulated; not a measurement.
{"series": "Ions by the loss of X from Mo(OH)X, in the gas", "what_changes": "the ligand X", "about": "These values are gathered from the members' own records, and the series may have further members that aren't given here. A pair of members is compared in the methods that have both. The methods disagree on it if two put it in opposite orders, each by more than any stated margin, and it's otherwise too close to tell if one is within that margin. Signs are counted likewise. A percentage is null where the mean size is within the margin. Agreement between methods doesn't show that they're right.", "quantities": [{"quantity": "the threshold at 0 K of dissociative attachment, with the electron on what is lost, in eV", "methods_and_checks": ["A threshold is the least energy that an electron has to bring for the parts at rest, with no barrier or resonance calculated, and a negative one means that the step gives out energy. Single points in PySCF, in a triple-zeta basis with diffuse functions (quadruple zeta for CCSD(T)), on ωB97X-D3(BJ) structures, with a shared spin–orbit shift and, unless the value is vertical, zero-point energy. A member may never have been made. Each ion has the lowest form that any start reached. Other isomers weren't searched for, and may lie lower. Thresholds of attachment aren't checked against measurements."], "members": [{"member": "e⁻ + MoCp(OH) → Mo(OH) + Cp⁻ (X = Cp)", "ωB97M-V": 2.32, "PBE0-D3(BJ)": 2.23, "r²SCAN-D4": 2.09, "B2GP-PLYP-D3(BJ)": 2.52, "CCSD(T)": 2.44}, {"member": "e⁻ + MoF(OH) → Mo(OH) + F⁻ (X = F)", "ωB97M-V": 2.07, "PBE0-D3(BJ)": 2.05, "r²SCAN-D4": 2.11, "B2GP-PLYP-D3(BJ)": 2.07, "CCSD(T)": 2.07}, {"member": "e⁻ + MoCl(OH) → Mo(OH) + Cl⁻ (X = Cl)", "ωB97M-V": 0.68, "PBE0-D3(BJ)": 0.68, "r²SCAN-D4": 0.66, "B2GP-PLYP-D3(BJ)": 0.77, "CCSD(T)": 0.71}, {"member": "e⁻ + Mo(OH)2 → Mo(OH) + OH⁻ (X = OH, hydroxo)", "ωB97M-V": 2.56, "PBE0-D3(BJ)": 2.58, "r²SCAN-D4": 2.58, "B2GP-PLYP-D3(BJ)": 2.6, "CCSD(T)": 2.55}], "agreement": {"margin": 0.05, "all methods": {"on_each_member's_sign": {"agree": 4, "disagree": 0}, "on_each_pair's_order": {"agree": 5, "disagree": 0, "too_close_to_tell": 1}}, "PBE0-D3(BJ) against ωB97M-V": {"on_each_member's_sign": {"agree": 4, "disagree": 0}, "on_each_pair's_order": {"agree": 6, "disagree": 0}, "mean_difference": -0.0225, "mean_absolute_difference_as_percent_of_the_mean_size": 1.7, "mean_absolute_difference_in_changes_between_members_as_percent_of_their_mean_size": 5.9}, "r²SCAN-D4 against ωB97M-V": {"on_each_member's_sign": {"agree": 4, "disagree": 0}, "on_each_pair's_order": {"agree": 5, "disagree": 0, "too_close_to_tell": 1}, "mean_difference": -0.0475, "mean_absolute_difference_as_percent_of_the_mean_size": 4.1, "mean_absolute_difference_in_changes_between_members_as_percent_of_their_mean_size": 14.4}, "B2GP-PLYP-D3(BJ) against ωB97M-V": {"on_each_member's_sign": {"agree": 4, "disagree": 0}, "on_each_pair's_order": {"agree": 6, "disagree": 0}, "mean_difference": 0.0825, "mean_absolute_difference_as_percent_of_the_mean_size": 4.3, "mean_absolute_difference_in_changes_between_members_as_percent_of_their_mean_size": 11.0}, "CCSD(T) against ωB97M-V": {"on_each_member's_sign": {"agree": 4, "disagree": 0}, "on_each_pair's_order": {"agree": 6, "disagree": 0}, "mean_difference": 0.035, "mean_absolute_difference_as_percent_of_the_mean_size": 2.1, "mean_absolute_difference_in_changes_between_members_as_percent_of_their_mean_size": 7.1}}}, {"quantity": "the threshold at 0 K of dissociative ionisation, in eV", "methods_and_checks": ["A threshold is the least energy that an electron has to bring for the parts at rest, with no barrier or resonance calculated, and a negative one means that the step gives out energy. Single points in PySCF, in a triple-zeta basis with diffuse functions (quadruple zeta for CCSD(T)), on ωB97X-D3(BJ) structures, with a shared spin–orbit shift and, unless the value is vertical, zero-point energy. A member may never have been made. Each ion has the lowest form that any start reached. Other isomers weren't searched for, and may lie lower. The check that follows covers only the members that are marked as within it. On 16 measured thresholds of dissociative ionisation (of halomethanes, three hydrides and three carbonyls), ωB97M-V is off by a mean of 0.25 eV (2.1%), which passes the limit of 3% that was set beforehand, as do its trends."], "members": [{"member": "e⁻ + MoCp(OH) → Mo(OH)⁺ + Cp + 2 e⁻ (X = Cp)", "note": "CCSD(T) is unsure, since its triples move it by 0.60 eV for this value.", "ωB97M-V": 11.49, "PBE0-D3(BJ)": 11.53, "r²SCAN-D4": 11.54, "B2GP-PLYP-D3(BJ)": 11.82, "CCSD(T)": 11.84}, {"member": "e⁻ + MoF(OH) → Mo(OH)⁺ + F + 2 e⁻ (X = F)", "ωB97M-V": 12.8, "PBE0-D3(BJ)": 12.84, "r²SCAN-D4": 13.15, "B2GP-PLYP-D3(BJ)": 12.89, "CCSD(T)": 13.0}, {"member": "e⁻ + MoCl(OH) → Mo(OH)⁺ + Cl + 2 e⁻ (X = Cl)", "ωB97M-V": 11.66, "PBE0-D3(BJ)": 11.78, "r²SCAN-D4": 11.99, "B2GP-PLYP-D3(BJ)": 11.74, "CCSD(T)": 11.81}, {"member": "e⁻ + Mo(OH)2 → Mo(OH)⁺ + OH + 2 e⁻ (X = OH, hydroxo)", "ωB97M-V": 11.66, "PBE0-D3(BJ)": 11.73, "r²SCAN-D4": 11.95, "B2GP-PLYP-D3(BJ)": 11.79, "CCSD(T)": 11.91}], "agreement": {"margin": 0.05, "all methods": {"on_each_member's_sign": {"agree": 4, "disagree": 0}, "on_each_pair's_order": {"agree": 3, "disagree": 1, "too_close_to_tell": 2}}, "PBE0-D3(BJ) against ωB97M-V": {"on_each_member's_sign": {"agree": 4, "disagree": 0}, "on_each_pair's_order": {"agree": 5, "disagree": 0, "too_close_to_tell": 1}, "mean_difference": 0.0675, "mean_absolute_difference_as_percent_of_the_mean_size": 0.6, "mean_absolute_difference_in_changes_between_members_as_percent_of_their_mean_size": 6.9}, "r²SCAN-D4 against ωB97M-V": {"on_each_member's_sign": {"agree": 4, "disagree": 0}, "on_each_pair's_order": {"agree": 5, "disagree": 0, "too_close_to_tell": 1}, "mean_difference": 0.255, "mean_absolute_difference_as_percent_of_the_mean_size": 2.1, "mean_absolute_difference_in_changes_between_members_as_percent_of_their_mean_size": 23.9}, "B2GP-PLYP-D3(BJ) against ωB97M-V": {"on_each_member's_sign": {"agree": 4, "disagree": 0}, "on_each_pair's_order": {"agree": 3, "disagree": 1, "too_close_to_tell": 2}, "mean_difference": 0.157, "mean_absolute_difference_as_percent_of_the_mean_size": 1.3, "mean_absolute_difference_in_changes_between_members_as_percent_of_their_mean_size": 20.1}, "CCSD(T) against ωB97M-V": {"on_each_member's_sign": {"agree": 4, "disagree": 0}, "on_each_pair's_order": {"agree": 4, "disagree": 0, "too_close_to_tell": 2}, "mean_difference": 0.237, "mean_absolute_difference_as_percent_of_the_mean_size": 2.0, "mean_absolute_difference_in_changes_between_members_as_percent_of_their_mean_size": 16.5}}}, {"quantity": "the threshold at 0 K of dissociative attachment, with the electron on what remains, in eV", "methods_and_checks": ["A threshold is the least energy that an electron has to bring for the parts at rest, with no barrier or resonance calculated, and a negative one means that the step gives out energy. Single points in PySCF, in a triple-zeta basis with diffuse functions (quadruple zeta for CCSD(T)), on ωB97X-D3(BJ) structures, with a shared spin–orbit shift and, unless the value is vertical, zero-point energy. A member may never have been made. Each ion has the lowest form that any start reached. Other isomers weren't searched for, and may lie lower. Thresholds of attachment aren't checked against measurements."], "members": [{"member": "e⁻ + MoCp(OH) → Mo(OH)⁻ + Cp (X = Cp)", "ωB97M-V": 3.36, "PBE0-D3(BJ)": 3.45, "r²SCAN-D4": 3.29, "B2GP-PLYP-D3(BJ)": 3.72, "CCSD(T)": 3.45}, {"member": "e⁻ + MoF(OH) → Mo(OH)⁻ + F (X = F)", "ωB97M-V": 4.67, "PBE0-D3(BJ)": 4.76, "r²SCAN-D4": 4.9, "B2GP-PLYP-D3(BJ)": 4.79, "CCSD(T)": 4.61}, {"member": "e⁻ + MoCl(OH) → Mo(OH)⁻ + Cl (X = Cl)", "ωB97M-V": 3.53, "PBE0-D3(BJ)": 3.7, "r²SCAN-D4": 3.75, "B2GP-PLYP-D3(BJ)": 3.64, "CCSD(T)": 3.43}, {"member": "e⁻ + Mo(OH)2 → Mo(OH)⁻ + OH (X = OH, hydroxo)", "ωB97M-V": 3.53, "PBE0-D3(BJ)": 3.65, "r²SCAN-D4": 3.7, "B2GP-PLYP-D3(BJ)": 3.69, "CCSD(T)": 3.53}], "agreement": {"margin": 0.05, "all methods": {"on_each_member's_sign": {"agree": 4, "disagree": 0}, "on_each_pair's_order": {"agree": 3, "disagree": 1, "too_close_to_tell": 2}}, "PBE0-D3(BJ) against ωB97M-V": {"on_each_member's_sign": {"agree": 4, "disagree": 0}, "on_each_pair's_order": {"agree": 5, "disagree": 0, "too_close_to_tell": 1}, "mean_difference": 0.118, "mean_absolute_difference_as_percent_of_the_mean_size": 3.1, "mean_absolute_difference_in_changes_between_members_as_percent_of_their_mean_size": 6.9}, "r²SCAN-D4 against ωB97M-V": {"on_each_member's_sign": {"agree": 4, "disagree": 0}, "on_each_pair's_order": {"agree": 5, "disagree": 0, "too_close_to_tell": 1}, "mean_difference": 0.138, "mean_absolute_difference_as_percent_of_the_mean_size": 4.6, "mean_absolute_difference_in_changes_between_members_as_percent_of_their_mean_size": 24.2}, "B2GP-PLYP-D3(BJ) against ωB97M-V": {"on_each_member's_sign": {"agree": 4, "disagree": 0}, "on_each_pair's_order": {"agree": 3, "disagree": 1, "too_close_to_tell": 2}, "mean_difference": 0.188, "mean_absolute_difference_as_percent_of_the_mean_size": 5.0, "mean_absolute_difference_in_changes_between_members_as_percent_of_their_mean_size": 20.1}, "CCSD(T) against ωB97M-V": {"on_each_member's_sign": {"agree": 4, "disagree": 0}, "on_each_pair's_order": {"agree": 4, "disagree": 0, "too_close_to_tell": 2}, "mean_difference": -0.0175, "mean_absolute_difference_as_percent_of_the_mean_size": 1.7, "mean_absolute_difference_in_changes_between_members_as_percent_of_their_mean_size": 16.0}}}]}